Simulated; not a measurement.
{"formula": "Nd2MgSnO6", "space_group": "P2_1/c", "property": "lattice thermal conductivity", "of": {"temperature_K": 300}, "method": {"name": "the phonons' Boltzmann equation with three-phonon, four-phonon and isotope scattering, and wave-like tunnelling between branches, on forces from r²SCAN", "program": "Our DFT code, phono3py 4.13 and FourPhonon 1.3, with our own scripts for the force constants", "known_error": "In our test of r²SCAN near 300 K on 44 crystals that are bonded in three dimensions, it lay typically 13% above single crystals' measured values and 50% above polycrystals', and one in ten was off by a factor of 2."}, "notes": ["The crystal is taken as perfectly ordered, and any mixing of its elements on one kind of site, as in a solid solution, would usually lower the conductivity, and greatly if their masses differ widely.", "The conductivity is a mean over directions, for the perfect lattice as it is at 0 K, whether or not that survives to this temperature.", "The force constants were fitted to the forces in 70 randomly displaced supercells, with Born charges found by perturbation theory in our DFT code with r²SCAN.", "The strongest bonds set the cubic forces' share, which says little of a loosely held atom.", "The carriers' medians are weighted by the heat that each mode carries, and that of the free path needn't be the product of the other two. These medians follow whichever modes still carry the heat, so more scattering can raise them.", "Branches are counted from the lowest at each wavevector.", "The phonons' mesh has 315 wavevectors, and a listed mode's share of the heat is that of all its equivalent wavevectors together. The modes nearest Γ also stand for the longer waves that the mesh misses, so their shares, and those of the lowest frequencies, depend on the mesh.", "Tunnelling between branches is in the conductivity, and is left out of the shares of the heat and of the medians.", "The 4f levels of Nd, which scatter phonons and hold heat in a real crystal, are left out.", "Wavevectors q are in the reciprocal axes of the conventional cell.", "Our tests of these vibrations against measurement had no crystal with a partly filled 4f shell in the core.", "The values leave out spin–orbit coupling.", "The remaining notes are on the crystal's structure and ground state.", "Nd is calculated as trivalent, with its 4f electrons held in the core, so their moment and levels are left out. Its PAW file is pslibrary's, regenerated with an added f projector that was set by agreement with VASP.", "The gap in r²SCAN is usually too narrow, but the 4f levels that are left out, above all Pr's and Tb's, can really lie inside a wide gap, and make the real one narrower still.", "The ground state's values with spin–orbit coupling are our DFT code's without it, plus the changes that VASP finds in r²SCAN, since our DFT code can't add it with our PAW files that hold 4f electrons in the core."], "values": {"conductivity_W_per_m_K": 5.1, "conductivity_by_axis_W_per_m_K": {"a": 5.3, "b": 4.6, "c": 5.2}, "isotopically_pure_conductivity_W_per_m_K": 5.1, "conductivity_in_100_nm_grains_W_per_m_K": 3.1, "conductivity_by_axis_within_one_100_nm_grain_W_per_m_K": {"a": 3.3, "b": 2.9, "c": 3.2}, "frequency_below_which_heat_is_carried_in_100_nm_grains_cm-1": {"50%": 67, "90%": 240}, "percent_of_heat_by_the_lowest_three_branches_in_100_nm_grains": 70, "lattice_thermal_diffusivity_mm2_per_s": 2.0, "isochoric_heat_capacity_MJ_per_m3_K": 2.6, "heat_carriers": {"median_free_path_nm": 66, "median_speed_km_per_s": 3.1, "median_lifetime_ps": 18, "percent_of_heat_capacity_that_carries_half_the_heat": 0.39}, "frequency_below_which_heat_is_carried_cm-1": {"50%": 53, "90%": 136}, "percent_of_heat_by_frequency_cm-1": {"0 to 50": 47, "50 to 100": 39, "100 to 150": 5, "150 to 200": 2, "200 to 250": 0, "250 to 300": 1, "over 300": 5}, "percent_of_heat_by_branch": {"1": 25, "2": 28, "3": 29, "4": 3, "5": 1, "6": 1, "7 to 60": 13}, "modes_that_carry_the_most_heat": [{"branch": 3, "at": "q = (1/9, 0, −1/5)", "equivalent_wavevectors": 2, "frequency_cm-1": 47, "speed_km_per_s": 5.9, "lifetime_ps": 41, "percent_of_heat": 5.2}, {"branch": 3, "at": "q = (1/9, 0, 0)", "equivalent_wavevectors": 2, "frequency_cm-1": 49, "speed_km_per_s": 5.8, "lifetime_ps": 35, "percent_of_heat": 4.5}, {"branch": 3, "at": "q = (0, 1/7, 0)", "equivalent_wavevectors": 2, "frequency_cm-1": 47, "speed_km_per_s": 5.2, "lifetime_ps": 30, "percent_of_heat": 3.6}, {"branch": 3, "at": "q = (0, 1/7, 1/5)", "equivalent_wavevectors": 4, "frequency_cm-1": 71, "speed_km_per_s": 5.3, "lifetime_ps": 17, "percent_of_heat": 3.3}, {"branch": 2, "at": "q = (0, 1/7, 0)", "equivalent_wavevectors": 2, "frequency_cm-1": 32, "speed_km_per_s": 3.7, "lifetime_ps": 50, "percent_of_heat": 3.1}, {"branch": 3, "at": "q = (1/9, 1/7, −1/5)", "equivalent_wavevectors": 4, "frequency_cm-1": 66, "speed_km_per_s": 5.4, "lifetime_ps": 13, "percent_of_heat": 2.6}, {"branch": 1, "at": "q = (0, 0, 1/5)", "equivalent_wavevectors": 2, "frequency_cm-1": 29, "speed_km_per_s": 3.4, "lifetime_ps": 58, "percent_of_heat": 2.6}, {"branch": 2, "at": "q = (1/9, 1/7, −1/5)", "equivalent_wavevectors": 4, "frequency_cm-1": 39, "speed_km_per_s": 3.4, "lifetime_ps": 32, "percent_of_heat": 2.5}], "heat_capacity_weighted_anharmonic_linewidth_percent_of_frequency": 2.3, "cubic_forces_at_classical_thermal_displacements_percent_of_harmonic": 15, "four_phonon_percent_of_heat_carrying_phonons_scattering": 7, "tunnelling_percent_of_conductivity": 7}, "structure": {"cell": {"a": 5.538, "b": 5.748, "c": 9.663, "beta": 124.67}, "sites": [["Nd", "4e", 0.2337, 0.056, 0.7494], ["Mg", "2a", 0, 0, 0], ["Sn", "2d", 0.5, 0, 0.5], ["O", "4e", 0.1494, 0.2003, 0.4471], ["O", "4e", 0.2464, 0.7045, 0.4453], ["O", "4e", 0.3533, 0.0347, 0.2514]], "relaxed_in": "r²SCAN", "starting_structure": "a calculated one from the Open Quantum Materials Database"}, "ground_state": {"method": "r²SCAN", "program": "our DFT code", "energy_above_hull_meV_per_atom": 0, "magnetic_order_without_4f_moments": "none"}, "notes_on_the_results": {"notes": ["The conductivity would be 7% higher without four-phonon scattering, and unchanged in the relaxation-time approximation.", "Our own correction for the longest sound waves, which phono3py's mesh samples poorly, gives 19% of the conductivity.", "The grains' walls are taken to scatter every phonon. The conductivity in grains includes 0.36 W/(m K) of tunnelling, which was calculated again with the walls' scattering added to the modes' widths. The values by axis within one grain include tunnelling.", "Tunnelling isn't calculated again for the mean values without four-phonon scattering and with one isotope of each element, but is held at 0.36 W/(m K).", "By the fitted force constants, the lowest optical mode at Γ is 88 cm⁻¹, with 73% of its kinetic energy on Nd, 14% on Sn and 12% on O; and the lowest mode of the waves that double the cell, at q = (0, 0, 1/2), is 67 cm⁻¹, moving the atoms mostly along a, with 62% of its kinetic energy on Nd, 21% on Sn and 15% on O. A mode can be low because its atoms are heavy, so these shares needn't show which atom is held most loosely.", "A separate calculation of its harmonic spectrum, by frozen waves, found no imaginary mode at its own wavevectors."]}, "run_times": {"this_property": ["Drawing of randomly displaced supercells: 2 s on 4 vCPUs (Intel Xeon).", "Our DFT code, r²SCAN single point, 74 runs: from 8 s (60 atoms, 6 k-points) to 27 s (100 atoms, 2×2×2 k-mesh) on 16 vCPUs (AMD EPYC), summing to 18 min.", "Our DFT code, r²SCAN DFPT permittivity and Born charges with their ground state (20 atoms, 36 k-points, 144-point k-mesh for the field's response in a reduced basis): 2.8 min on 16 vCPUs (AMD EPYC).", "phono3py and FourPhonon, phonon Boltzmann transport with three-phonon scattering and randomly sampled four-phonon processes, after a fit of force constants to given forces (20 atoms, 315 three-phonon q-points): 5.7 min on 16 vCPUs (Intel Xeon).", "Together these used 7.0 vCPU-hours."]}}